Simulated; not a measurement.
{"formula": "HfZr5Co6", "space_group": "Immm", "property": "magnetic ground state among collinear orders", "method": {"name": "r²SCAN", "program": "dft", "known_error": "On metals of V to Ni other than oxides and halides in our tests, it told rightly whether a magnet has a net moment or is an antiferromagnet in 82 of 96, made strong magnets' net moments 14% too large on average, and gave moments to 13 of 22 that have no magnetic order. Its competing phases and elements may have used any of our builds. Put on one zero, their energies agreed within 0.13 meV per atom in nine of ten, but about one magnetic run in fifty ended in another state."}, "notes": ["The moments are spins alone, and a site's is that within a sphere whose radius is about 0.4 of its atom's shortest bond.", "A label such as Zr1 counts that element's sites, in the structure's order.", "The values with spin–orbit coupling rest on a further run, with no atom moved and the spins started along c. All the others leave it out.", "The polarisation is averaged over about 0.1 eV.", "Moments that are too large can reverse the polarisation's sign, as they do in iron.", "r²SCAN puts the magnetic metals Cr, Fe and Co too low in energy beside many of their compounds, so one that has been made can seem unstable, most of all where that element is among its competing phases.", "In our tests r²SCAN made most magnetic metals' net moments too large, a few by over half. A weak moment can be several times too large, and even a large one may not be real."], "caution": "Some of these results are doubtful; see the notes after them.", "structure": {"cell": {"a": 4.529, "b": 6.403, "c": 13.591}, "sites": [["Hf", "2a", 0, 0, 0], ["Zr", "2d", 0.5, 0, 0.5], ["Zr", "4i", 0, 0, 0.3331], ["Zr", "4j", 0.5, 0, 0.166], ["Co", "4h", 0, 0.2524, 0.5], ["Co", "8l", 0, 0.2487, 0.1657]], "relaxed_in": "r²SCAN", "starting_structure": "a calculated one from the Alexandria database"}, "values": {"magnetic_order": "ferromagnetic", "kind_of_order_is_decided_in_this_method": true, "net_moment_μB_per_formula_unit": 5.86, "magnetisation_T": 0.35, "site_moments_μB": {"Hf": -0.21, "Zr1": -0.21, "Zr2": -0.22, "Zr3": -0.21, "Co1": 1.48, "Co2": 1.49}, "spin_polarisation_at_fermi_level_percent": 53, "with_spin_orbit": {"sizes_of_spin_moments_μB": {"Hf": 0.2, "Zr": 0.2, "Co": 1.48}, "net_spin_moment_μB_per_formula_unit": 5.94}, "without_it_on_the_same_k_points": {"sizes_of_spin_moments_μB": {"Hf": 0.2, "Zr": 0.21, "Co": 1.48}, "net_spin_moment_μB_per_formula_unit": 5.92}, "list_of_orders": [{"order": "parallel spins", "energy_meV_per_magnetic_atom": 0}, {"order": "spins opposed in none of the Co1–Co1 pairs at 3.17 Å, none of the Co1–Co2 pairs at 3.19 Å, 2/3 of the Co2–Co2 pairs at 3.22 Å and none of the Co1–Co1 pairs at 3.23 Å", "energy_meV_per_magnetic_atom": 46}, {"order": "spins opposed in none of the Co1–Co1 pairs at 3.17 Å, none of the Co1–Co2 pairs at 3.19 Å, 2/3 of the Co2–Co2 pairs at 3.22 Å and all of the Co1–Co1 pairs at 3.23 Å", "energy_meV_per_magnetic_atom": 53}, {"order": "spins opposed in all of the Co1–Co1 pairs at 3.17 Å, none of the Co1–Co2 pairs at 3.19 Å, 1/3 of the Co2–Co2 pairs at 3.22 Å and all of the Co1–Co1 pairs at 3.23 Å", "energy_meV_per_magnetic_atom": 79}]}, "ground_state": {"method": "r²SCAN", "program": "dft", "energy_above_hull_meV_per_atom": 1}, "notes_on_the_results": {"notes": ["By their coarse meshes of k-points, the list's energies can be several meV off.", "This is the lowest state found from 18 collinear starts. The list's distances and energies, per Co, are from rougher runs with fewer k-points, on the structure relaxed from parallel spins. With the full k-points, and relaxed only where that promised a gain, the best other state of short period (spins opposed in none of the Co1–Co1 pairs at 3.17 Å, half of Co1–Co2 at 3.19 Å, 1/3 of Co2–Co2 at 3.22 Å and none of Co1–Co1 at 3.23 Å) lies 80 meV per Co higher. An order that turns over less often, as with two layers up and two down, or unevenly, as with one spin in four, lies closer to parallel spins, at +44 meV per Co with the full k-points, but isn't counted as the best other state. At least one more order whose period is longer than the shortest in its direction lies closer too, and isn't counted either. The list leaves out further states, from +75 up."]}}